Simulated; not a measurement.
{"material": "amorphous SiO₂/largely crystalline HfO₂ with an oxide layer of 75% Dy and 25% Ge", "family": "dipole layers between amorphous silica and largely crystalline hafnia", "design": {"dopant": "Ge", "codopant": "Dy", "share": 75}, "added_cations_1e14_per_cm2": {"Dy": 5.44, "Ge": 1.81}, "method": "Learned potentials made this structure. NEP89 quenched the two films, and PET-MAD relaxed them, and then, with every mass set to 25 u, melted the middle of the stack at 5000 K, held it at 3200 K for 4.5 ps, cooled it to 1400 K in 9 ps and then to 100 K, and relaxed it. r²SCAN in our DFT code at 500 eV (PAW, Γ point, dipole correction) then relaxed it for up to 12 steps, towards 0.12 eV/Å. Atoms tagged 0 stayed where the potentials put them, and those tagged 2 moved as one body. The undoped stacks' and crystalline oxides' values were calculated beforehand in our DFT code, with the same PAW files. A threshold shift is the vacuum step of a blank, which is the same stack with a layer of HfO₂, less this stack's. The learned potential is poor for open 4f shells, so it melted Y in place of Dy, and only the DFT relaxation tells the two apart. There Dy is trivalent, with its 4f electrons held in the core, so their levels are left out of the gap.", "check_against_measurements": "This method missed its check: for six elements, differences between mean shifts were 0.32 V off, where 0.25 was allowed and predicting no change gives 0.44. That supports a large change's direction, and not its size. The other quantities are unchecked. Measured with Dy alone, in other stacks: about −0.25 V from a 1 nm cap, of which an unknown share reached the interface (Van Elshocht et al., Journal of Vacuum Science and Technology B 27, 209, 2009). No measured shift was compared for Ge.", "limits": "There is no silicon channel, gate metal or fixed charge, and the layer was put at the interface by hand. The potentials have no explicit long-range electrostatics. PET-MAD's energies favour large dipoles more than r²SCAN's do, so it probably exaggerates differences between layers. The slab's free faces can set its gap. The melt's height is fixed by an assumed volume for each oxide, which the added thickness mostly repeats.", "note": "This is one small glass. Its step scatters from glass to glass by 0.6 to 1.2 V, depending on the layer, so only the mean of many is a prediction. A state's shares are as our DFT code divides it among the atoms, and another division would give other shares.", "caution": "Some of these results are doubtful; see the notes after them.", "zero_of_the_shifts": "The blank only adds HfO₂ to HfO₂, which should shift nothing, yet its vacuum step lies 0.26 ± 0.05 V from that of the stack with no layer, for an unknown cause. So the zero of these shifts is unsure by about that much, and those from the blank were mostly more negative than the measured ones.", "threshold_shift_of_all_cells_V": {"mean": -0.312, "standard_error": 0.073, "cells": 125, "mean_from_the_stack_with_no_layer": -0.043}, "r2SCAN": {"vacuum_step_hafnia_less_silica_eV": -1.482, "slab_gap_eV": 4.05, "highest_filled_state_shares": {"O": 0.94, "Si": 0.01, "Hf": 0.04, "Ge": 0.0, "Dy": 0.01}, "lowest_empty_state_shares": {"O": 0.39, "Si": 0.0, "Hf": 0.61, "Ge": 0.0, "Dy": 0.0}, "threshold_shift_V": -0.414, "largest_force_left_eV_per_angstrom": 0.864, "dopants": {"Dy": {"effective_coordination_number": 5.7, "oxygen_bond_angstrom": 2.282, "share_of_its_oxygens_on_Si": 0.23, "share_of_its_oxygens_on_Hf": 0.77}, "Ge": {"effective_coordination_number": 4.48, "oxygen_bond_angstrom": 1.808, "share_of_its_oxygens_on_Si": 0.33, "share_of_its_oxygens_on_Hf": 0.56}}, "Si_O_Si_bridges": 44, "oxygens_on_one_Si": 8, "O_O_bonds": 0}, "structure_from_the_learned_potentials": {"cell_angstrom": [10.5, 10.5, 29.0], "elements": "O O O O Si Si O Si Si Si Si O O Si O O O O Si O O O Si O O O Si Si O Si Si Si Si O O O O Si O O O Si O Si O O O O Si O O O O O O Si Si O Si O O O O O Si O O O O Si O O Hf O O O O O O O O O O O O O O Hf O Hf O Hf O O Hf O O O O O Hf Hf O Hf O O O O O Hf O Hf Hf Hf O Hf O Hf O Hf O O O O O O Hf Hf Hf O Hf O O O Hf Hf Hf O O O O Hf Hf O O O O Ge O Dy O Dy O Dy O O Dy O O O O O Dy Ge Dy", "tags": "111001101011111101001001001001000101011101111011100000110100111010100101112111121122211222112212121121212222222112221212121211122212112121121112111111111111111111111", "positions_angstrom": [[1.691, 3.784, 11.043], [0.054, 9.572, 9.64], [1.925, 3.458, 13.922], [1.158, 9.436, 7.259], [10.282, 9.322, 8.066], [4.006, 6.501, 12.428], [3.582, 2.366, 12.343], [3.871, 9.848, 6.574], [2.556, 3.658, 12.436], [7.702, 5.45, 6.525], [3.74, 0.228, 9.475], [6.752, 8.971, 11.892], [0.782, 6.298, 10.581], [8.128, 8.588, 12.75], [4.992, 10.337, 13.359], [8.269, 3.72, 10.443], [6.388, 6.367, 6.326], [0.371, 0.66, 11.841], [8.786, 3.986, 8.918], [4.925, 8.612, 6.404], [10.343, 4.35, 9.144], [4.45, 1.598, 8.895], [5.206, 7.167, 7.087], [10.21, 1.178, 14.48], [5.641, 7.363, 8.652], [8.546, 9.056, 5.486], [1.802, 8.308, 13.082], [4.771, 2.083, 7.382], [7.656, 3.997, 5.791], [1.175, 4.854, 9.892], [1.164, 9.407, 5.648], [3.706, 4.853, 7.982], [9.131, 0.048, 5.889], [4.853, 4.942, 9.136], [3.899, 6.18, 7.046], [7.646, 4.585, 12.923], [9.299, 10.493, 7.518], [6.408, 5.218, 12.124], [6.223, 1.197, 11.562], [3.337, 7.693, 13.265], [9.624, 7.906, 7.605], [9.717, 0.905, 12.969], [1.69, 8.877, 11.556], [8.798, 3.826, 11.997], [4.614, 9.961, 10.619], [0.422, 7.996, 5.24], [2.269, 0.518, 10.094], [6.69, 6.037, 10.757], [5.377, 6.316, 9.833], [3.931, 3.467, 7.15], [6.352, 2.299, 7.25], [4.395, 0.877, 6.339], [0.125, 0.099, 5.182], [2.744, 9.601, 5.389], [7.79, 7.823, 14.127], [1.078, 10.156, 10.776], [9.46, 7.758, 5.969], [8.783, 10.08, 12.945], [7.792, 2.586, 6.596], [8.871, 6.288, 5.749], [5.522, 3.95, 11.704], [5.525, 6.241, 13.088], [9.125, 7.581, 11.851], [8.246, 1.367, 5.606], [5.653, 10.179, 11.872], [8.867, 2.793, 7.807], [9.948, 4.943, 12.224], [2.251, 5.004, 8.681], [7.91, 5.144, 8.131], [10.359, 6.504, 11.925], [3.472, 9.816, 8.161], [9.037, 2.341, 12.527], [2.031, 2.491, 18.368], [7.236, 5.837, 16.162], [1.364, 9.466, 23.815], [3.211, 5.137, 12.568], [0.24, 1.736, 18.794], [9.038, 4.984, 17.882], [3.009, 7.69, 18.154], [6.607, 5.967, 23.818], [0.349, 9.497, 19.641], [3.09, 5.914, 20.115], [1.679, 7.715, 21.998], [9.422, 9.47, 23.766], [9.418, 5.975, 23.773], [3.642, 10.169, 15.814], [0.972, 4.103, 19.016], [5.459, 0.718, 23.387], [4.209, 4.225, 21.805], [8.051, 5.971, 22.296], [3.047, 9.409, 20.144], [4.425, 7.703, 19.618], [4.209, 0.718, 21.8], [6.934, 4.22, 22.002], [7.063, 6.006, 18.312], [6.933, 0.719, 22.002], [5.602, 5.971, 19.826], [4.165, 5.978, 23.763], [8.262, 6.001, 20.126], [0.859, 10.366, 16.798], [5.463, 4.219, 23.39], [4.463, 0.652, 19.699], [6.933, 7.72, 22.005], [4.508, 4.24, 19.687], [1.682, 0.718, 21.998], [9.461, 0.719, 21.812], [9.421, 2.469, 23.767], [6.608, 9.47, 23.818], [1.679, 4.222, 21.993], [2.797, 9.467, 22.282], [4.166, 9.47, 23.755], [9.497, 0.528, 19.713], [2.766, 4.13, 15.704], [0.216, 0.717, 23.393], [9.46, 4.222, 21.813], [5.458, 7.719, 23.391], [5.523, 9.416, 19.695], [0.217, 4.218, 23.394], [8.408, 7.618, 17.976], [0.214, 7.716, 23.396], [1.29, 5.471, 16.465], [1.363, 5.964, 23.816], [8.288, 9.372, 20.182], [1.364, 2.471, 23.809], [7.692, 2.539, 16.903], [0.319, 6.17, 19.979], [5.219, 0.531, 15.272], [2.799, 5.969, 22.285], [8.049, 9.469, 22.294], [4.166, 2.47, 23.754], [9.672, 4.441, 19.691], [6.607, 2.469, 23.814], [5.868, 0.968, 18.057], [2.988, 0.663, 18.317], [8.051, 2.469, 22.293], [9.645, 7.776, 19.621], [2.798, 2.471, 22.28], [3.262, 4.252, 17.988], [6.024, 2.325, 14.105], [9.461, 7.716, 21.812], [4.406, 5.286, 15.478], [1.775, 5.966, 18.455], [1.822, 9.397, 18.228], [4.208, 7.718, 21.802], [0.8, 6.992, 13.166], [8.313, 2.524, 19.823], [5.741, 7.483, 17.79], [5.352, 2.396, 12.488], [6.383, 9.55, 15.886], [9.766, 1.56, 16.612], [4.117, 2.506, 15.838], [5.93, 7.376, 15.315], [8.678, 0.252, 17.955], [9.685, 6.456, 16.401], [3.118, 2.531, 20.157], [5.637, 2.47, 19.958], [1.943, 0.732, 15.073], [6.104, 4.094, 18.152], [1.43, 9.393, 14.132], [0.466, 7.577, 17.89], [4.238, 6.859, 10.869], [1.398, 2.596, 16.454], [6.045, 3.851, 15.783], [6.875, 2.417, 18.536], [6.947, 9.436, 18.012]]}, "structure_after_r2SCAN": {"cell_angstrom": [10.5, 10.5, 29.0], "elements": "O O O O Si Si O Si Si Si Si O O Si O O O O Si O O O Si O O O Si Si O Si Si Si Si O O O O Si O O O Si O Si O O O O Si O O O O O O Si Si O Si O O O O O Si O O O O Si O O Hf O O O O O O O O O O O O O O Hf O Hf O Hf O O Hf O O O O O Hf Hf O Hf O O O O O Hf O Hf Hf Hf O Hf O Hf O Hf O O O O O O Hf Hf Hf O Hf O O O Hf Hf Hf O O O O Hf Hf O O O O Ge O Dy O Dy O Dy O O Dy O O O O O Dy Ge Dy", "tags": "111001101011111101001001001001000101011101111011100000110100111010100101112111121122211222112212121121212222222112221212121211122212112121121112111111111111111111111", "positions_angstrom": [[1.622, 3.723, 10.888], [0.064, 9.567, 9.637], [1.589, 3.264, 13.631], [1.158, 9.436, 7.259], [10.282, 9.322, 8.066], [3.877, 6.371, 12.394], [3.502, 2.308, 12.169], [3.871, 9.848, 6.574], [2.425, 3.53, 12.276], [7.702, 5.45, 6.525], [3.763, 0.217, 9.462], [6.596, 8.848, 12.107], [0.77, 6.306, 10.508], [8.145, 8.538, 12.68], [4.726, 10.453, 13.222], [8.168, 3.785, 10.387], [6.388, 6.367, 6.326], [0.411, 0.7, 11.77], [8.786, 3.986, 8.918], [4.925, 8.612, 6.404], [10.321, 4.366, 9.095], [4.45, 1.598, 8.895], [5.206, 7.167, 7.087], [9.918, 1.144, 14.249], [5.641, 7.363, 8.652], [8.546, 9.056, 5.486], [1.74, 8.313, 13.038], [4.771, 2.083, 7.382], [7.656, 3.997, 5.791], [1.145, 4.865, 9.826], [1.164, 9.407, 5.648], [3.706, 4.853, 7.982], [9.131, 0.048, 5.889], [4.862, 4.934, 9.118], [3.899, 6.18, 7.046], [7.597, 4.579, 12.89], [9.299, 10.493, 7.518], [6.325, 5.152, 12.09], [6.222, 1.093, 11.518], [3.271, 7.601, 13.273], [9.624, 7.906, 7.605], [9.595, 0.895, 12.709], [1.744, 8.894, 11.517], [8.729, 3.852, 11.914], [4.634, 9.875, 10.548], [0.422, 7.996, 5.24], [2.296, 0.527, 10.065], [6.616, 6.058, 10.787], [5.334, 6.317, 9.826], [3.931, 3.467, 7.15], [6.352, 2.299, 7.25], [4.395, 0.877, 6.339], [0.125, 0.099, 5.182], [2.744, 9.601, 5.389], [8.201, 7.852, 14.14], [1.113, 10.16, 10.732], [9.46, 7.758, 5.969], [8.728, 10.056, 12.545], [7.792, 2.586, 6.596], [8.871, 6.288, 5.749], [5.492, 3.868, 11.633], [5.379, 6.084, 13.089], [9.036, 7.528, 11.668], [8.246, 1.367, 5.606], [5.569, 10.112, 11.875], [8.867, 2.793, 7.807], [9.902, 4.939, 12.119], [2.251, 5.004, 8.681], [7.91, 5.144, 8.131], [10.3, 6.505, 11.812], [3.472, 9.816, 8.161], [8.932, 2.323, 12.283], [1.384, 2.632, 18.01], [6.579, 6.052, 15.807], [0.721, 9.58, 23.36], [3.049, 5.022, 12.584], [-0.485, 2.074, 18.453], [8.397, 5.09, 17.458], [2.451, 7.807, 17.67], [5.964, 6.081, 23.363], [-0.241, 9.667, 19.224], [2.476, 6.049, 19.643], [1.036, 7.829, 21.544], [8.779, 9.584, 23.311], [8.776, 6.089, 23.318], [3.277, 10.28, 15.67], [0.424, 4.316, 18.574], [4.816, 0.832, 22.932], [3.566, 4.339, 21.35], [7.408, 6.085, 21.841], [2.421, 9.502, 19.689], [3.808, 7.796, 19.193], [3.566, 0.832, 21.346], [6.292, 4.334, 21.548], [6.494, 6.093, 17.957], [6.291, 0.833, 21.547], [4.997, 6.064, 19.438], [3.522, 6.092, 23.309], [7.661, 6.095, 19.702], [0.343, 10.636, 16.509], [4.82, 4.333, 22.935], [3.862, 0.76, 19.269], [6.29, 7.833, 21.55], [3.887, 4.356, 19.255], [1.039, 0.832, 21.543], [8.818, 0.833, 21.357], [8.778, 2.583, 23.312], [5.965, 9.583, 23.363], [1.037, 4.336, 21.538], [2.154, 9.581, 21.827], [3.523, 9.584, 23.3], [8.899, 0.66, 19.274], [2.253, 4.28, 15.387], [-0.426, 0.831, 22.938], [8.817, 4.336, 21.358], [4.816, 7.832, 22.936], [4.904, 9.543, 19.299], [-0.426, 4.332, 22.939], [7.81, 7.737, 17.593], [-0.429, 7.83, 22.942], [0.787, 5.614, 16.017], [0.72, 6.078, 23.362], [7.676, 9.509, 19.733], [0.721, 2.585, 23.355], [7.117, 2.67, 16.505], [-0.307, 6.309, 19.513], [4.879, 0.65, 15.196], [2.157, 6.083, 21.83], [7.406, 9.583, 21.84], [3.523, 2.584, 23.3], [9.091, 4.522, 19.208], [5.965, 2.583, 23.359], [5.297, 1.054, 17.532], [2.382, 0.824, 17.95], [7.408, 2.583, 21.838], [9.081, 7.92, 19.194], [2.155, 2.584, 21.825], [2.694, 4.297, 17.558], [5.863, 2.314, 14.003], [8.819, 7.83, 21.357], [3.841, 5.526, 15.328], [1.143, 6.149, 17.959], [1.256, 9.513, 17.815], [3.566, 7.832, 21.348], [0.731, 7.01, 13.042], [7.624, 2.612, 19.42], [5.117, 7.598, 17.469], [5.261, 2.287, 12.368], [5.937, 9.504, 15.573], [9.23, 1.736, 16.217], [3.669, 2.657, 15.425], [4.939, 7.451, 15.257], [8.126, 0.378, 17.506], [8.922, 6.795, 15.853], [2.487, 2.675, 19.752], [4.99, 2.543, 19.478], [1.618, 0.921, 14.826], [5.525, 4.21, 17.75], [1.322, 9.39, 14.071], [-0.121, 7.789, 17.454], [4.13, 6.766, 10.852], [0.869, 2.765, 16.094], [5.55, 4.025, 15.421], [6.275, 2.528, 18.104], [6.419, 9.522, 17.7]]}, "notes_on_the_results": {"known_limit": "Where our DFT code holds a lanthanide's 4f shell in the core, it uses pslibrary's PAW files with an added f projector. That projector was set by agreement with VASP, so a repeat in VASP isn't wholly independent. "}, "run_times": ["melt and quench of 2 cells with the learned potential PET-MAD, 64 runs (165 atoms): 2,456 to 5,057 s each on 4 vCPUs (AMD EPYC, Intel Xeon).", "r²SCAN relaxation in our DFT code, 128 runs (165 atoms): 150 to 1,393 s each on 16 vCPUs (AMD EPYC, Intel Xeon).", "HSE06 single point in our DFT code, 3 runs (165 atoms): 461 to 1,679 s each on 16 vCPUs (AMD EPYC, Intel Xeon)."]}